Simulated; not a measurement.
{"material": "amorphous SiO₂/largely crystalline HfO₂ with an oxide layer of 75% Sr and 25% Nd", "family": "dipole layers between amorphous silica and largely crystalline hafnia", "design": {"dopant": "Nd", "codopant": "Sr", "share": 75}, "added_cations_1e14_per_cm2": {"Nd": 1.81, "Sr": 5.44}, "method": "Learned potentials made this structure. NEP89 quenched the two films, and PET-MAD relaxed them, and then, with every mass set to 25 u, melted the middle of the stack at 5000 K, held it at 3200 K for 4.5 ps, cooled it to 1400 K in 9 ps and then to 100 K, and relaxed it. r²SCAN in our DFT code at 500 eV (PAW, Γ point, dipole correction) then relaxed it for up to 12 steps, towards 0.12 eV/Å. Atoms tagged 0 stayed where the potentials put them, and those tagged 2 moved as one body. The undoped stacks' and crystalline oxides' values were calculated beforehand in our DFT code, with the same PAW files. A threshold shift is the vacuum step of a blank, which is the same stack with a layer of HfO₂, less this stack's. The learned potential is poor for open 4f shells, so it melted La in place of Nd, and only the DFT relaxation tells the two apart. There Nd is trivalent, with its 4f electrons held in the core, so their levels are left out of the gap.", "check_against_measurements": "This method missed its check: for six elements, differences between mean shifts were 0.32 V off, where 0.25 was allowed and predicting no change gives 0.44. That supports a large change's direction, and not its size. The other quantities are unchecked. No measured shift was compared for Nd. Measured with Sr alone, in other stacks: the most negative of five caps of unknown dose (Kirsch et al., Applied Physics Letters, 2008), whose shifts were 0.25 to 0.6 V in size (Sivasubramani et al., VLSI Symposium 2007).", "limits": "There is no silicon channel, gate metal or fixed charge, and the layer was put at the interface by hand. The potentials have no explicit long-range electrostatics. PET-MAD's energies favour large dipoles more than r²SCAN's do, so it probably exaggerates differences between layers. The slab's free faces can set its gap. The melt's height is fixed by an assumed volume for each oxide, which the added thickness mostly repeats.", "note": "This is one small glass. Its step scatters from glass to glass by 0.6 to 1.2 V, depending on the layer, so only the mean of many is a prediction. A state's shares are as our DFT code divides it among the atoms, and another division would give other shares.", "caution": "Some of these results are doubtful; see the notes after them.", "zero_of_the_shifts": "The blank only adds HfO₂ to HfO₂, which should shift nothing, yet its vacuum step lies 0.26 ± 0.05 V from that of the stack with no layer, for an unknown cause. So the zero of these shifts is unsure by about that much, and those from the blank were mostly more negative than the measured ones.", "threshold_shift_of_all_cells_V": {"mean": -0.955, "standard_error": 0.083, "cells": 128, "mean_from_the_stack_with_no_layer": -0.69}, "r2SCAN": {"vacuum_step_hafnia_less_silica_eV": -0.926, "slab_gap_eV": 3.744, "highest_filled_state_shares": {"Si": 0.05, "O": 0.94, "Hf": 0.0, "Sr": 0.01, "Nd": 0.0}, "lowest_empty_state_shares": {"Si": 0.03, "O": 0.55, "Hf": 0.07, "Sr": 0.33, "Nd": 0.02}, "threshold_shift_V": -0.614, "largest_force_left_eV_per_angstrom": 0.085, "dopants": {"Nd": {"effective_coordination_number": 5.72, "oxygen_bond_angstrom": 2.39, "share_of_its_oxygens_on_Si": 0.42, "share_of_its_oxygens_on_Hf": 0.83}, "Sr": {"effective_coordination_number": 4.72, "oxygen_bond_angstrom": 2.477, "share_of_its_oxygens_on_Si": 0.43, "share_of_its_oxygens_on_Hf": 0.7}}, "Si_O_Si_bridges": 41, "oxygens_on_one_Si": 14, "O_O_bonds": 0}, "structure_from_the_learned_potentials": {"cell_angstrom": [10.5, 10.5, 30.0], "elements": "Si O Si O O O O Si Si Si O Si Si O O O O O Si O O O Si Si O O Si O O Si Si O Si O O O O O Si O O Si O O O O O Si Si O O O O Si Si O O O O O O Si Si O O O O Si O Si O O O Hf Hf O Hf Hf O Hf Hf O O O O O O O O O Hf Hf Hf O O O O O O O Hf Hf Hf Hf O O O O Hf O O O Hf O O Hf O O O O O Hf O O O O O Hf O O O O Hf O Hf Hf Hf Hf O O O O O Hf O Sr O O O O O Sr Sr Sr Sr Nd Sr O Nd O O", "tags": "11111001000011011001110101010110000100111000010100101100000111001011101122211121121121111122211112121112121211111212221211212212111211111211122111111111111111111", "positions_angstrom": [[6.344, 6.831, 9.894], [7.773, 9.472, 12.07], [1.781, 4.42, 10.829], [3.316, 1.486, 12.014], [7.142, 0.406, 9.986], [4.228, 0.771, 6.284], [3.615, 0.023, 8.639], [10.247, 6.351, 10.403], [8.544, 1.323, 6.4], [1.654, 8.799, 6.905], [7.317, 7.693, 6.382], [6.32, 3.353, 6.437], [5.567, 2.446, 18.356], [7.543, 3.586, 10.01], [10.498, 6.438, 8.826], [6.812, 5.933, 11.158], [9.667, 7.772, 10.88], [3.289, 8.769, 6.736], [4.272, 9.977, 7.254], [6.66, 8.381, 10.126], [2.941, 9.565, 13.0], [6.954, 1.804, 17.772], [1.027, 1.058, 6.116], [6.051, 3.137, 9.468], [3.034, 5.487, 8.301], [5.302, 2.347, 10.575], [7.544, 6.204, 7.024], [9.965, 9.173, 13.014], [8.376, 9.32, 8.265], [4.053, 0.165, 12.604], [7.816, 4.607, 11.233], [3.107, 3.1, 7.411], [0.102, 6.146, 7.246], [7.594, 2.522, 5.852], [7.888, 10.376, 5.985], [7.696, 4.037, 12.716], [9.104, 5.886, 6.717], [1.35, 9.315, 8.446], [1.724, 1.594, 11.739], [9.6, 10.34, 10.377], [9.29, 5.191, 10.928], [2.081, 4.222, 7.946], [1.308, 1.248, 7.721], [0.946, 4.78, 6.938], [2.177, 1.953, 5.338], [1.404, 3.203, 11.804], [8.712, 1.345, 8.045], [6.546, 9.746, 10.934], [7.343, 9.203, 6.985], [6.665, 4.953, 6.444], [4.88, 0.817, 13.795], [1.139, 9.95, 5.858], [5.114, 9.935, 11.587], [4.063, 5.443, 9.543], [8.544, 0.18, 9.169], [5.803, 9.532, 7.376], [6.145, 2.661, 7.915], [0.892, 7.412, 6.596], [7.179, 6.339, 8.603], [9.219, 4.386, 16.764], [1.388, 3.838, 9.362], [9.364, 9.204, 11.522], [2.012, 0.276, 8.833], [4.918, 3.121, 5.6], [1.126, 5.884, 11.15], [10.025, 1.533, 5.756], [1.595, 0.867, 10.275], [5.206, 4.85, 15.494], [5.324, 4.578, 9.175], [3.613, 2.255, 6.11], [4.702, 6.896, 9.838], [8.878, 7.145, 18.341], [2.153, 9.702, 22.814], [9.159, 8.031, 23.944], [0.42, 5.594, 22.335], [0.419, 6.461, 20.318], [9.187, 2.675, 21.713], [1.187, 9.843, 14.217], [9.168, 4.605, 22.841], [3.909, 5.553, 18.391], [5.708, 7.947, 20.176], [7.41, 6.786, 24.072], [1.896, 8.088, 14.966], [5.804, 7.002, 18.35], [5.657, 1.639, 23.518], [6.246, 8.457, 14.408], [7.452, 6.341, 20.425], [5.439, 4.049, 18.429], [9.837, 9.973, 15.434], [0.441, 9.084, 20.376], [3.9, 0.303, 23.351], [7.401, 0.303, 23.362], [5.656, 8.039, 23.937], [3.866, 8.917, 20.599], [3.91, 3.655, 21.311], [9.096, 1.747, 19.819], [9.077, 9.841, 18.829], [3.912, 9.225, 24.654], [5.66, 1.89, 19.891], [9.16, 1.635, 23.534], [0.356, 0.585, 19.477], [6.226, 7.731, 16.351], [3.863, 0.321, 19.666], [3.92, 5.598, 22.334], [2.225, 0.077, 15.786], [2.159, 1.639, 23.516], [7.47, 8.974, 20.576], [2.148, 7.132, 22.137], [8.098, 9.394, 14.269], [3.915, 1.113, 21.543], [7.365, 1.104, 21.541], [5.647, 9.894, 19.15], [2.132, 2.675, 21.681], [5.67, 4.611, 22.831], [0.262, 1.248, 17.666], [0.399, 0.301, 23.361], [5.65, 7.131, 22.131], [3.909, 6.784, 24.074], [2.416, 4.381, 18.196], [0.405, 9.221, 24.662], [2.154, 1.698, 19.781], [7.432, 0.373, 19.628], [7.399, 9.224, 24.662], [4.005, 6.263, 20.366], [2.169, 4.609, 22.832], [0.41, 6.78, 24.081], [7.418, 3.687, 21.227], [7.425, 5.595, 22.334], [0.401, 3.712, 21.244], [7.522, 0.68, 14.701], [2.688, 7.211, 18.334], [5.658, 9.704, 22.802], [9.286, 8.785, 17.034], [0.598, 8.177, 17.314], [2.462, 8.794, 16.822], [9.202, 7.908, 20.21], [5.66, 2.748, 21.81], [2.156, 8.034, 23.942], [0.912, 0.942, 12.95], [8.487, 7.642, 15.491], [0.384, 1.192, 21.561], [9.162, 7.128, 22.136], [9.153, 9.698, 22.816], [2.12, 7.946, 20.173], [7.22, 9.394, 16.832], [3.937, 7.412, 13.736], [4.315, 1.521, 17.858], [5.01, 5.26, 13.951], [4.458, 8.71, 16.367], [4.147, 5.778, 16.347], [3.367, 4.802, 10.888], [2.225, 2.296, 17.078], [0.531, 5.776, 17.87], [5.291, 3.104, 12.812], [8.957, 1.896, 16.343], [5.515, 0.496, 15.884], [8.501, 5.38, 14.572], [2.347, 9.837, 18.7], [7.629, 5.1, 18.349], [6.626, 5.613, 16.055], [5.229, 3.245, 15.69]]}, "structure_after_r2SCAN": {"cell_angstrom": [10.5, 10.5, 30.0], "elements": "Si O Si O O O O Si Si Si O Si Si O O O O O Si O O O Si Si O O Si O O Si Si O Si O O O O O Si O O Si O O O O O Si Si O O O O Si Si O O O O O O Si Si O O O O Si O Si O O O Hf Hf O Hf Hf O Hf Hf O O O O O O O O O Hf Hf Hf O O O O O O O Hf Hf Hf Hf O O O O Hf O O O Hf O O Hf O O O O O Hf O O O O O Hf O O O O Hf O Hf Hf Hf Hf O O O O O Hf O Sr O O O O O Sr Sr Sr Sr Nd Sr O Nd O O", "tags": "11111001000011011001110101010110000100111000010100101100000111001011101122211121121121111122211112121112121211111212221211212212111211111211122111111111111111111", "positions_angstrom": [[6.354, 6.821, 9.899], [7.863, 9.443, 12.052], [1.8, 4.388, 10.826], [3.396, 1.48, 12.066], [7.164, 0.402, 10.002], [4.228, 0.771, 6.284], [3.615, 0.023, 8.639], [10.261, 6.334, 10.4], [8.544, 1.323, 6.4], [1.654, 8.799, 6.905], [7.317, 7.693, 6.382], [6.32, 3.353, 6.437], [5.887, 2.298, 18.262], [7.558, 3.614, 9.969], [10.498, 6.438, 8.826], [6.812, 5.917, 11.16], [9.69, 7.761, 10.846], [3.289, 8.769, 6.736], [4.272, 9.977, 7.254], [6.669, 8.368, 10.138], [2.986, 9.493, 12.84], [7.229, 1.645, 17.601], [1.027, 1.058, 6.116], [6.061, 3.157, 9.46], [3.034, 5.487, 8.301], [5.33, 2.369, 10.577], [7.544, 6.204, 7.024], [10.089, 9.138, 12.947], [8.376, 9.32, 8.265], [4.102, 0.128, 12.641], [7.823, 4.598, 11.225], [3.107, 3.1, 7.411], [0.102, 6.146, 7.246], [7.594, 2.522, 5.852], [7.888, 10.376, 5.985], [7.728, 3.98, 12.685], [9.104, 5.886, 6.717], [1.35, 9.315, 8.446], [1.801, 1.566, 11.777], [9.641, 10.344, 10.341], [9.298, 5.188, 10.938], [2.081, 4.222, 7.946], [1.308, 1.248, 7.721], [0.946, 4.78, 6.938], [2.177, 1.953, 5.338], [1.446, 3.181, 11.826], [8.712, 1.345, 8.045], [6.618, 9.727, 10.961], [7.343, 9.203, 6.985], [6.665, 4.953, 6.444], [4.86, 0.684, 13.92], [1.139, 9.95, 5.858], [5.213, 9.946, 11.647], [4.067, 5.44, 9.537], [8.544, 0.18, 9.169], [5.803, 9.532, 7.376], [6.145, 2.661, 7.915], [0.892, 7.412, 6.596], [7.179, 6.339, 8.603], [9.453, 4.23, 16.733], [1.398, 3.815, 9.36], [9.436, 9.201, 11.486], [2.012, 0.276, 8.833], [4.918, 3.121, 5.6], [1.14, 5.855, 11.14], [10.025, 1.533, 5.756], [1.653, 0.864, 10.297], [5.329, 4.781, 15.373], [5.33, 4.591, 9.146], [3.613, 2.255, 6.11], [4.706, 6.889, 9.863], [9.197, 6.944, 18.279], [2.538, 9.536, 22.72], [9.544, 7.865, 23.85], [0.804, 5.428, 22.241], [0.797, 6.305, 20.246], [9.568, 2.507, 21.622], [1.334, 9.694, 14.166], [9.553, 4.439, 22.747], [4.246, 5.445, 18.316], [6.065, 7.804, 20.082], [7.794, 6.62, 23.978], [2.18, 7.952, 14.808], [6.164, 6.857, 18.248], [6.042, 1.473, 23.424], [6.394, 8.281, 14.275], [7.816, 6.176, 20.332], [5.765, 3.904, 18.314], [10.045, 9.796, 15.396], [0.709, 8.945, 20.226], [4.285, 0.137, 23.257], [7.786, 0.137, 23.268], [6.041, 7.873, 23.843], [4.202, 8.749, 20.48], [4.292, 3.484, 21.235], [9.45, 1.611, 19.717], [9.399, 9.809, 18.521], [4.296, 9.059, 24.56], [6.05, 1.752, 19.784], [9.544, 1.469, 23.44], [0.748, 0.515, 19.313], [6.351, 7.499, 16.178], [4.188, 0.147, 19.566], [4.304, 5.432, 22.24], [2.364, -0.106, 15.735], [2.543, 1.473, 23.422], [7.872, 8.84, 20.436], [2.533, 6.966, 22.043], [8.255, 9.245, 14.264], [4.333, 0.927, 21.446], [7.742, 0.94, 21.448], [6.009, 9.742, 19.067], [2.515, 2.509, 21.605], [6.054, 4.446, 22.737], [0.738, 1.379, 17.6], [0.783, 0.135, 23.267], [6.035, 6.965, 22.037], [4.294, 6.618, 23.98], [2.82, 4.228, 18.006], [0.79, 9.055, 24.568], [2.556, 1.533, 19.743], [7.801, 0.237, 19.518], [7.784, 9.058, 24.568], [4.431, 6.085, 20.268], [2.553, 4.443, 22.738], [0.794, 6.614, 23.987], [7.802, 3.526, 21.14], [7.809, 5.429, 22.24], [0.787, 3.552, 21.146], [7.707, 0.554, 14.648], [2.967, 7.058, 18.292], [6.043, 9.538, 22.708], [9.529, 8.5, 16.92], [0.861, 7.88, 17.12], [2.694, 8.614, 16.7], [9.542, 7.707, 20.136], [6.048, 2.582, 21.72], [2.54, 7.868, 23.848], [1.023, 0.913, 13.011], [8.716, 7.407, 15.34], [0.75, 1.028, 21.46], [9.547, 6.962, 22.042], [9.538, 9.532, 22.722], [2.409, 7.827, 20.089], [7.464, 9.15, 16.582], [4.154, 7.343, 13.362], [4.64, 1.353, 17.769], [5.028, 5.172, 13.844], [4.71, 8.662, 16.375], [4.495, 5.886, 16.286], [3.378, 4.792, 10.873], [2.71, 2.239, 16.685], [0.834, 5.51, 17.862], [5.427, 2.957, 12.867], [9.309, 1.679, 16.328], [5.802, 0.271, 15.901], [8.823, 5.153, 14.534], [2.612, 9.685, 18.613], [7.867, 5.003, 18.207], [6.84, 5.383, 15.866], [5.125, 3.202, 15.608]]}, "notes_on_the_results": {"known_limit": "Where our DFT code holds a lanthanide's 4f shell in the core, it uses pslibrary's PAW files with an added f projector. That projector was set by agreement with VASP, so a repeat in VASP isn't wholly independent. "}, "run_times": ["melt and quench of 2 cells with the learned potential PET-MAD, 64 runs (161 atoms): 1,930 to 5,712 s each on 4 vCPUs (AMD EPYC, Intel Xeon).", "r²SCAN relaxation in our DFT code, 128 runs (161 atoms): 146 to 1,354 s each on 16 vCPUs (AMD EPYC, Intel Xeon).", "HSE06 single point in our DFT code, 4 runs (161 atoms): 535 to 1,103 s each on 16 vCPUs (AMD EPYC, Intel Xeon)."]}